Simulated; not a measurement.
{"formula": "P2Se2O9", "space_group": "Cc", "property": "refractive index and optical absorption", "method": {"name": "r²SCAN by independent particles, moved to HSE06's gap, without excitons, local fields, phonons or spin–orbit coupling", "program": "dft", "known_error": "In our tests on 54 crystals with direct gaps over 1.2 eV, it missed the refractive index measured below the gap by 3% on average, while Abbe numbers were about a quarter too high, and absorption near the edge was often only half the measured."}, "notes": ["Coordinates of k are in the reciprocal axes of the conventional cell.", "The remaining notes are on the crystal's structure and ground state.", "The gap in r²SCAN is typically 20 to 30% too narrow, by our tests."], "structure": {"cell": {"a": 5.175, "b": 13.237, "c": 9.312, "beta": 103.19}, "sites": [["P", "4a", 0, 0.0973, 0], ["P", "4a", 0.066, 0.1876, 0.5842], ["Se", "4a", 0.0278, 0.4627, 0.0449], ["Se", "4a", 0.2495, 0.1985, 0.2936], ["O", "4a", 0.01, 0.204, 0.9454], ["O", "4a", 0.0151, 0.1863, 0.4085], ["O", "4a", 0.0384, 0.2922, 0.6418], ["O", "4a", 0.0669, 0.0952, 0.1736], ["O", "4a", 0.1979, 0.027, 0.947], ["O", "4a", 0.2181, 0.4466, 0.4419], ["O", "4a", 0.3513, 0.1473, 0.6399], ["O", "4a", 0.3644, 0.3861, 0.1244], ["O", "4a", 0.4888, 0.1071, 0.3776]], "relaxed_in": "r²SCAN", "starting_structure": "a guess, made by putting other elements into another crystal's structure, and relaxing or resizing it with learned potentials"}, "values": {"refractive_index_at_long_wavelengths": 1.98, "electronic_permittivity": 3.91, "refractive_index_at_589_nm": 2.03, "refractive_index_at_589_nm_by_polarisation": {"nearly perpendicular to the ab plane": 1.96, "along b": 2.01, "at 6° from a": 2.1}, "birefringence_at_long_wavelengths": 0.125, "birefringence_at_589_nm": 0.14, "abbe_number": 29, "onset_of_direct_absorption_at_1_per_μm_eV": 4.54, "onset_above_band_gap_eV": 0.14, "onset_of_direct_absorption_at_10_per_μm_eV": 4.78, "direct_absorption_at_589_nm_per_μm": 0, "efficiency_of_an_ideal_solar_cell_0.5_μm_thick_by_direct_absorption_percent": 0.0}, "ground_state": {"method": "r²SCAN", "program": "dft", "energy_above_hull_meV_per_atom": 36, "magnetic_order": "none"}, "notes_on_the_results": {"notes": ["Every transition is moved up by 1.02 eV, which makes the least direct gap 4.43 eV, as in HSE06. The band gap in HSE06 is 4.40 eV, and without phonons nothing is absorbed between the two.", "The transition across r²SCAN's least direct gap, at the zone-boundary point k = (0, 1, 0), is weak: its Kane energy 2|p|²/m is 0.02 eV, as a mean over polarisations. The first transition at that point whose mean Kane energy is 1 eV or more lies 2.04 eV higher.", "The polarisations' onsets lie close together: their spread, from where one reaches 1 per μm to where all do, is 0.07 eV.", "Up to 11 eV, the mean ε₂, smoothed, has a peak of 6.0 at 6.9 eV.", "The onsets share the error of HSE06's gap. In our tests on crystals other than halides to which it gave 4 to 6 eV, HSE06 missed 14 measured band gaps by 0.4 eV on average, nearly always too narrow, and 28 edges of absorption by as much, either way."]}, "run_times": {"this_property": ["HSE06 single point with band energies (26 atoms, 24 k-points, bands at 6 k-points): 66 s on 16 vCPUs (AMD EPYC).", "r²SCAN single point with independent-particle optics, 2 runs (26 atoms, 75 k-points): 24 s (1 k-point for the optics, 39 empty bands) and 5.2 min (71 empty bands) on 16 vCPUs (AMD EPYC).", "Together these used 1.8 vCPU-hours."]}}